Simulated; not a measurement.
{"formula": "C9H7BrN2O4", "space_group": "P2_1", "property": "electric field gradients and quadrupole couplings", "method": {"name": "r²SCAN+rVV10", "program": "dft", "known_error": "In our tests on 74 crystals, 83 quadrupole couplings of various elements lay typically 10% from the measured ones, and within 25% four times in five, though small ones can be far off."}, "notes": ["The gradients are for atoms at rest. Vzz is the tensor's principal value of largest size. A coupling is the size of eQVzz/h, for the isotope's tabulated quadrupole moment Q (Stone, IAEA, INDC(NDS)-0833, 2021). A site's number counts its element's sites in the structure's order.", "Our tests had no ²H, and no ¹⁴N in a molecule. Where water or a CH₃, NH₃ or NH₄ group turns, a measured coupling is an average, and can be far smaller.", "The remaining notes are on the crystal's structure and ground state.", "In a crystal of molecules, the gap in r²SCAN+rVV10 was typically 35 to 45% narrower than by G₀W₀ in our tests."], "caution": "Some of these results are doubtful; see the notes after them.", "structure": {"cell": {"a": 7.343, "b": 6.267, "c": 10.592, "beta": 89}, "sites": [["C", "2a", 0.0937, 0, 0.1243], ["C", "2a", 0.1419, 0.8877, 0.3252], ["C", "2a", 0.1483, 0.7627, 0.4327], ["C", "2a", 0.1741, 0.1916, 0.1967], ["C", "2a", 0.2084, 0.0965, 0.3239], ["C", "2a", 0.2233, 0.8521, 0.541], ["C", "2a", 0.2891, 0.0599, 0.5383], ["C", "2a", 0.2849, 0.1852, 0.4296], ["C", "2a", 0.3394, 0.2855, 0.1277], ["H", "2a", -0.0083, 0.3731, 0.1199], ["H", "2a", 0.0245, 0.6908, 0.1831], ["H", "2a", 0.0948, 0.6016, 0.4341], ["H", "2a", 0.226, 0.7613, 0.6279], ["H", "2a", 0.3049, 0.3203, 0.0298], ["H", "2a", 0.3374, 0.3469, 0.4295], ["H", "2a", 0.3892, 0.4287, 0.174], ["O", "2a", 0.0489, 0.0105, 0.014], ["O", "2a", 0.0383, 0.3512, 0.2057], ["O", "2a", 0.3515, 0.6955, 0.8674], ["O", "2a", 0.4529, 0.9423, 0.1041], ["N", "2a", 0.0738, 0.8362, 0.2063], ["N", "2a", 0.4937, 0.1304, 0.1212], ["Br", "2a", 0.3758, 0.1886, 0.6883]], "relaxed_in": "r²SCAN+rVV10", "starting_structure": "a measured one from the Crystallography Open Database"}, "values": {"sites": {"C1": {"Vzz_1e21_V_per_m2": 3.58, "asymmetry": 0.52}, "C2": {"Vzz_1e21_V_per_m2": -3.07, "asymmetry": 0.15}, "C3": {"Vzz_1e21_V_per_m2": 2.16, "asymmetry": 0.19}, "C4": {"Vzz_1e21_V_per_m2": 2.64, "asymmetry": 0.21}, "C5": {"Vzz_1e21_V_per_m2": 1.64, "asymmetry": 0.63}, "C6": {"Vzz_1e21_V_per_m2": 2.79, "asymmetry": 0.25}, "C7": {"Vzz_1e21_V_per_m2": -3.05, "asymmetry": 0.89}, "C8": {"Vzz_1e21_V_per_m2": 2.57, "asymmetry": 0.18}, "C9": {"Vzz_1e21_V_per_m2": 3.94, "asymmetry": 0.3}, "H1": {"Vzz_1e21_V_per_m2": 3.16, "asymmetry": 0.19, "isotope": "2H", "quadrupole_coupling_size_MHz": 0.218, "highest_NQR_line_MHz": 0.174}, "H2": {"Vzz_1e21_V_per_m2": 3.49, "asymmetry": 0.14, "isotope": "2H", "quadrupole_coupling_size_MHz": 0.241, "highest_NQR_line_MHz": 0.189}, "H3": {"Vzz_1e21_V_per_m2": 2.86, "asymmetry": 0.06, "isotope": "2H", "quadrupole_coupling_size_MHz": 0.197, "highest_NQR_line_MHz": 0.151}, "H4": {"Vzz_1e21_V_per_m2": 2.83, "asymmetry": 0.07, "isotope": "2H", "quadrupole_coupling_size_MHz": 0.196, "highest_NQR_line_MHz": 0.151}, "H5": {"Vzz_1e21_V_per_m2": 2.6, "asymmetry": 0.06, "isotope": "2H", "quadrupole_coupling_size_MHz": 0.18, "highest_NQR_line_MHz": 0.138}, "H6": {"Vzz_1e21_V_per_m2": 2.84, "asymmetry": 0.06, "isotope": "2H", "quadrupole_coupling_size_MHz": 0.196, "highest_NQR_line_MHz": 0.15}, "H7": {"Vzz_1e21_V_per_m2": 2.67, "asymmetry": 0.06, "isotope": "2H", "quadrupole_coupling_size_MHz": 0.185, "highest_NQR_line_MHz": 0.141}, "O1": {"Vzz_1e21_V_per_m2": -13.7, "asymmetry": 0.37, "isotope": "17O", "quadrupole_coupling_size_MHz": 8.45, "highest_NQR_line_MHz": 2.47}, "O2": {"Vzz_1e21_V_per_m2": 16.7, "asymmetry": 0.99, "isotope": "17O", "quadrupole_coupling_size_MHz": 10.3, "highest_NQR_line_MHz": 2.74}, "O3": {"Vzz_1e21_V_per_m2": -23.2, "asymmetry": 0.49, "isotope": "17O", "quadrupole_coupling_size_MHz": 14.4, "highest_NQR_line_MHz": 4.14}, "O4": {"Vzz_1e21_V_per_m2": -21.8, "asymmetry": 0.66, "isotope": "17O", "quadrupole_coupling_size_MHz": 13.5, "highest_NQR_line_MHz": 3.77}, "N1": {"Vzz_1e21_V_per_m2": -6.93, "asymmetry": 0.22, "isotope": "14N", "quadrupole_coupling_size_MHz": 3.43, "highest_NQR_line_MHz": 2.76}, "N2": {"Vzz_1e21_V_per_m2": -2.94, "asymmetry": 0.06, "isotope": "14N", "quadrupole_coupling_size_MHz": 1.45, "highest_NQR_line_MHz": 1.11}, "Br": {"Vzz_1e21_V_per_m2": 74.5, "asymmetry": 0.1, "Vzz_axis": "towards a neighbouring C", "isotope": "79Br", "quadrupole_coupling_size_MHz": 556, "highest_NQR_line_MHz": 278}}}, "ground_state": {"method": "r²SCAN+rVV10", "program": "dft", "energy_above_hull_meV_per_atom": 386, "magnetic_order": "none"}, "notes_on_the_results": {"notes": ["Among the atoms of Br, Vzz lies along 2 different directions.", "By Löwdin's projections, Br's p orbital along the axis of Vzz holds 1.19 electrons, and the two across it 1.94 each on average. These counts move charge from anions to cations, so they compare only between sites with like neighbours, and to about 0.03 electron. In our tests such counts followed large changes of a gradient, but not always those of about 10%.", "Where the asymmetry is near 1, Vzz's sign and axis say little.", "The remaining notes are on the crystal's structure and ground state.", "Its volume ends 7% smaller than in the measured structure from which it began. The calculation leaves out thermal and zero-point expansion."]}, "run_times": {"this_property": ["r²SCAN+rVV10 single point with electric field gradients (46 atoms, 80 k-points): 34 s on 16 vCPUs (Intel Xeon).", "r²SCAN+rVV10 single point (46 atoms, 80 k-points): 36 s on 16 vCPUs (Intel Xeon).", "Together these used 19 vCPU-minutes."]}}